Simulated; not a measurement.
{"formula": "PrPd2Si", "space_group": "Pnma", "property": "relaxed structure and formation energy", "method": {"name": "r²SCAN", "program": "our DFT code", "known_error": "On compounds of trivalent lanthanides with 4f in the core in our tests, it missed measured volumes by 1.5% and five formation enthalpies by 0.1 eV per atom on average. Its competing phases and elements may have used one too. Put on one zero, their energies agreed within 0.13 meV per atom in nine of ten, but about one magnetic run in fifty ended in another state."}, "notes": ["A learned potential took the relaxation's first steps, and DFT finished it. No distortion of lower symmetry was looked for, except any that an order of spins or orbitals brings, so the crystal may be unstable against one.", "The hull is built from a list of measured and predicted phases of these elements, in the same method. Most of those were relaxed by a learned potential and then loosely by DFT, which in a few left the potential's cell as it was.", "The states at the Fermi level are averaged over about 0.1 eV.", "Our list of phases has no other structure of this formula, so none was compared.", "Pr is calculated as trivalent, with its 4f electrons held in the core, so their moment and levels are left out. Its PAW file is pslibrary's, regenerated with an added f projector that was set by agreement with VASP.", "Holding 4f in the core leaves false steps in formation energy from one lanthanide to the next. The energy above the hull mostly cancels these steps. A frozen 4f shell overstates the lanthanides' contraction. In our r²SCAN tests against measured cells, insulators' volumes were typically 2% too large with Pr or Nd and 1 to 2% too small with Dy to Tm, against 0.5% too large with Y, La or Lu."], "values": {"formation_energy_eV_per_atom": -0.921, "energy_above_hull_meV_per_atom": 3, "band_gap_eV": 0.0, "states_at_fermi_level_per_eV_per_atom": 0.41, "unenhanced_sommerfeld_coefficient_mJ_per_K2_per_mol_of_atoms": 0.97, "density_g_per_cm3": 8.44, "volume_Å3_per_atom": 18.77, "magnetic_order_without_4f_moments": "none", "dimensions_of_bonding": 3, "is_polar": false, "nearest_neighbours_Å": {"Pd–Si": 2.52, "Pr–Pd": 3.0}, "neighbours": {"Pr": "10 Pd at 3.00 to 3.61 Å, 3 Si (1 at 3.08, 1 at 3.11 and 1 at 3.12 Å) and 2 Pr at 3.86 Å [2 more Si at 3.72 Å]", "Pd": "3 Si (1 at 2.52, 1 at 2.53 and 1 at 2.67 Å), 4 Pd (1 at 2.73, 1 at 2.93 and 2 at 3.18 Å) and 4 Pr (1 at 3.00, 2 at 3.09 and 1 at 3.34 Å)", "Si": "6 Pd (2 at 2.52, 2 at 2.53 and 2 at 2.67 Å) and 3 Pr (1 at 3.08, 1 at 3.11 and 1 at 3.12 Å) [2 more Pr at 3.72 Å]"}, "shortest_distances_of_other_pairs_Å": {"Si–Si": 3.97}, "lowest_mixture_of_other_formulas": [{"formula": "Pr3Pd4Si4", "space_group": "Immm", "share_of_atoms": 0.55, "formation_energy_eV_per_atom": -0.97, "structure_is_by_analogy": true}, {"formula": "Pr2Pd6Si", "space_group": "R-3m", "share_of_atoms": 0.45, "formation_energy_eV_per_atom": -0.867, "structure_is_by_analogy": true}], "energy_above_that_mixture_meV_per_atom": 3}, "structure": {"cell": {"a": 7.606, "b": 6.905, "c": 5.72}, "sites": [["Pr", "4c", 0.0312, 0.25, 0.1461], ["Pd", "8d", 0.1728, 0.0527, 0.5925], ["Si", "4c", 0.3736, 0.25, 0.8506]], "relaxed_in": "r²SCAN", "before_relaxation": {"source": "a calculated one from the Materials Project", "space_group": "Pnma", "cell": {"a": 7.591, "b": 6.911, "c": 5.729}, "sites": [["Pr", "4c", 0.031, 0.25, 0.1465], ["Pd", "8d", 0.1732, 0.0526, 0.5923], ["Si", "4c", 0.3736, 0.25, 0.8506]]}}, "notes_on_the_results": {"notes": ["The formation energy is relative to double hcp Pr, fcc Pd (ferromagnetic in r²SCAN, unlike the real metal; the moments lower it by about 10 meV per atom) and diamond Si.", "The relaxed crystal is itself among the listed phases, one from the Materials Project, and the Materials Project or the COD lists a sample in its space group.", "No lower state came from starting with parallel or opposed spins."]}, "run_times": {"relaxation_and_ground_state": ["The learned potential PET-OMat, first guess at the structure, which DFT may not use (16 atoms): 10 s on 4 vCPUs (AMD EPYC).", "Our DFT code, r²SCAN single point, 3 runs (16 atoms): from 17 s (120 k-points, light settings) to 21 s (36 k-points, spin-polarised) on 4 vCPUs (AMD EPYC), summing to 57 s.", "Our DFT code, r²SCAN single point, 9 runs: from 11 s (16 atoms, 120 k-points, spin-polarised, light settings) to 39 s (32 atoms, 54 k-points, spin-polarised, light settings) on 16 vCPUs (AMD EPYC), summing to 3.0 min.", "Our DFT code, r²SCAN relaxation (16 atoms, 144 k-points, 6 steps): 24 s on 16 vCPUs (AMD EPYC).", "Our DFT code, r²SCAN single point with band energies (16 atoms, 160 k-points, bands at 148 k-points): 24 s on 16 vCPUs (AMD EPYC).", "Together these used 64 vCPU-minutes."]}}